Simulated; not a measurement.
{"material": "amorphous SiO₂/largely crystalline HfO₂ with an oxide layer of 75% Na and 25% Ti", "family": "dipole layers between amorphous silica and largely crystalline hafnia", "design": {"dopant": "Ti", "codopant": "Na", "share": 75}, "added_cations_1e14_per_cm2": {"Na": 5.44, "Ti": 1.81}, "method": "Learned potentials made this structure. NEP89 quenched the two films, and PET-MAD relaxed them, and then, with every mass set to 25 u, melted the middle of the stack at 5000 K, held it at 3200 K for 4.5 ps, cooled it to 1400 K in 9 ps and then to 100 K, and relaxed it. r²SCAN at 500 eV (PAW, Γ point, dipole correction) then relaxed it for up to 12 steps, towards 0.12 eV/Å. Atoms tagged 0 stayed where the potentials put them, and those tagged 2 moved as one body. The undoped stacks' and crystalline oxides' values were calculated beforehand in the DFT code, with the same PAW files. A threshold shift is the vacuum step of a blank, which is the same stack with a layer of HfO₂, less this stack's.", "check_against_measurements": "This method missed its check: for six elements, differences between mean shifts were 0.32 V off, where 0.25 was allowed and predicting no change gives 0.44. That supports a large change's direction, and not its size. The other quantities are unchecked. No measured shift was compared for Na. Measured with Ti alone, in other stacks: about +0.25 V for 1 nm of its oxide (Maeng et al., Applied Physics Letters 96, 082905, 2010).", "limits": "There is no silicon channel, gate metal or fixed charge, and the layer was put at the interface by hand. The potentials have no explicit long-range electrostatics. PET-MAD's energies favour large dipoles more than r²SCAN's do, so it probably exaggerates differences between layers. The slab's free faces can set its gap. The melt's height is fixed by an assumed volume for each oxide, which the added thickness mostly repeats.", "note": "This is one small glass. Its step scatters from glass to glass by 0.6 to 1.2 V, depending on the layer, so only the mean of many is a prediction. A state's shares are as the DFT code divides it among the atoms, and another division would give other shares.", "zero_of_the_shifts": "The blank only adds HfO₂ to HfO₂, which should shift nothing, yet its vacuum step lies 0.26 ± 0.05 V from that of the stack with no layer, for an unknown cause. So the zero of these shifts is unsure by about that much, and those from the blank were mostly more negative than the measured ones.", "threshold_shift_of_all_cells_V": {"mean": -1.309, "standard_error": 0.075, "cells": 128, "mean_from_the_stack_with_no_layer": -1.045}, "r2SCAN": {"vacuum_step_hafnia_less_silica_eV": -1.17, "slab_gap_eV": 3.359, "highest_filled_state_shares": {"Si": 0.03, "O": 0.94, "Hf": 0.01, "Na": 0.01, "Ti": 0.0}, "lowest_empty_state_shares": {"Si": 0.0, "O": 0.37, "Hf": 0.62, "Na": 0.0, "Ti": 0.0}, "threshold_shift_V": 0.009, "largest_force_left_eV_per_angstrom": 0.058, "dopants": {"Na": {"effective_coordination_number": 3.98, "oxygen_bond_angstrom": 2.336, "share_of_its_oxygens_on_Si": 0.45, "share_of_its_oxygens_on_Hf": 0.65}, "Ti": {"effective_coordination_number": 4.15, "oxygen_bond_angstrom": 1.837, "share_of_its_oxygens_on_Si": 0.29, "share_of_its_oxygens_on_Hf": 0.43}}, "Si_O_Si_bridges": 43, "oxygens_on_one_Si": 10, "O_O_bonds": 0}, "structure_from_the_learned_potentials": {"cell_angstrom": [10.5, 10.5, 29.0], "elements": "Si Si O O Si O Si O Si Si O O O O O O Si O O Si O O Si O O O O O Si O O O O Si O O Si Si O O Si O Si Si O O Si Si O O O O O O Si O O O O O O O Si O O Si O Si Si O O Si O O O O O O Hf O Hf O O O Hf O O O O O O O Hf O O Hf O O O Hf O Hf Hf Hf Hf O Hf O Hf Hf O Hf O O O O O Hf O O Hf Hf O O Hf Hf O O O O O O O O O Hf Hf O O O Hf O Hf Hf Na O O Na Na O O O Na Ti Na O Ti O Na", "tags": "010100001110000111011110010011111110011000011100010101100011100111101110222111122111211111221222111121221221211221212112212121111211122211211112111111111111111", "positions_angstrom": [[4.026, 0.804, 6.306], [7.882, 3.014, 12.373], [7.85, 9.579, 5.46], [8.07, 6.688, 9.81], [6.425, 9.243, 6.218], [7.815, 1.216, 8.674], [9.622, 6.257, 6.135], [5.628, 2.714, 8.953], [5.971, 8.178, 11.716], [2.893, 2.595, 10.91], [1.939, 8.062, 11.527], [0.784, 2.546, 5.615], [5.471, 4.987, 5.666], [0.204, 5.222, 5.435], [9.85, 6.064, 7.754], [5.794, 7.747, 10.118], [6.729, 1.828, 9.701], [1.458, 10.008, 9.664], [6.724, 6.075, 7.727], [6.541, 6.477, 9.309], [10.432, 4.287, 9.824], [3.691, 3.909, 10.418], [0.264, 4.084, 11.406], [9.876, 7.841, 5.788], [8.093, 5.905, 5.626], [5.57, 9.681, 12.25], [2.8, 4.302, 5.554], [1.184, 4.244, 7.628], [8.532, 7.971, 10.692], [5.871, 0.565, 10.212], [1.3, 6.436, 9.444], [2.42, 1.892, 9.544], [7.935, 1.596, 13.208], [4.794, 4.07, 9.237], [5.767, 5.189, 9.868], [3.598, 0.368, 7.84], [8.024, 10.09, 8.584], [0.945, 6.934, 10.957], [7.59, 7.997, 12.02], [4.524, 2.376, 6.15], [1.084, 0.961, 5.918], [5.212, 10.276, 5.834], [9.383, 9.387, 6.03], [6.49, 5.574, 16.812], [0.222, 2.922, 14.236], [7.105, 0.254, 15.49], [1.238, 4.073, 6.016], [2.177, 0.593, 8.628], [4.113, 4.438, 7.807], [8.165, 2.619, 15.611], [6.049, 7.687, 5.819], [3.586, 9.828, 10.79], [2.629, 0.649, 5.438], [8.312, 9.41, 10.006], [8.253, 1.155, 14.749], [6.734, 9.429, 7.82], [9.28, 9.691, 7.635], [1.032, 0.646, 7.506], [7.441, 2.623, 10.858], [1.543, 3.071, 11.695], [0.842, 5.578, 11.88], [10.432, 10.447, 5.337], [4.257, 4.004, 6.25], [9.715, 0.452, 14.724], [6.891, 4.004, 13.076], [2.017, 9.679, 11.177], [9.32, 3.198, 18.511], [0.467, 5.274, 8.648], [4.76, 0.255, 11.313], [10.039, 7.711, 11.085], [1.522, 0.139, 12.381], [6.55, 6.152, 6.133], [5.604, 9.748, 22.851], [8.07, 8.329, 21.509], [3.055, 9.872, 22.964], [4.436, 8.798, 15.021], [6.108, 1.425, 18.135], [0.299, 1.108, 20.944], [1.13, 1.133, 14.211], [0.078, 9.899, 23.007], [9.906, 1.325, 22.654], [3.211, 6.603, 14.641], [0.271, 8.139, 20.912], [8.564, 0.988, 17.754], [9.673, 4.662, 22.522], [3.043, 7.857, 17.217], [6.922, 4.016, 19.115], [0.107, 4.912, 20.747], [5.362, 5.279, 20.784], [0.804, 4.531, 16.601], [3.166, 6.529, 22.892], [8.094, 4.477, 21.338], [4.294, 1.031, 19.073], [0.67, 2.988, 22.801], [8.539, 6.355, 22.982], [6.826, 9.933, 21.281], [2.889, 9.973, 19.382], [3.989, 1.662, 11.768], [5.636, 6.348, 17.968], [9.718, 4.009, 15.461], [5.634, 1.273, 21.046], [3.886, 8.296, 19.024], [4.309, 8.211, 22.403], [1.999, 2.984, 21.275], [7.068, 10.118, 17.473], [2.822, 8.238, 20.988], [1.711, 9.935, 21.358], [7.968, 6.688, 19.695], [4.361, 1.025, 22.655], [10.431, 1.418, 18.671], [1.474, 2.683, 19.214], [9.731, 8.004, 22.559], [0.479, 6.415, 22.863], [5.35, 8.363, 20.643], [2.9, 4.776, 21.048], [7.635, 9.704, 19.452], [5.887, 1.715, 23.663], [2.234, 2.879, 16.921], [5.165, 9.598, 18.125], [8.757, 2.935, 23.363], [7.035, 6.303, 21.465], [9.008, 5.052, 19.183], [8.145, 0.845, 21.933], [3.536, 1.493, 17.383], [4.429, 4.912, 22.557], [4.892, 4.542, 18.861], [10.282, 6.522, 18.443], [0.02, 9.873, 18.865], [2.478, 6.634, 19.306], [3.585, 2.989, 22.726], [9.483, 5.545, 14.434], [3.166, 4.671, 17.585], [9.396, 3.646, 12.095], [5.658, 6.741, 22.839], [2.839, 1.12, 21.134], [1.793, 6.439, 21.294], [7.454, 2.773, 17.624], [8.466, 8.618, 17.282], [6.117, 4.268, 23.343], [4.153, 2.928, 19.653], [1.66, 6.185, 17.515], [8.107, 5.2, 17.077], [9.206, 8.393, 19.104], [6.946, 2.782, 22.424], [9.132, 7.098, 15.892], [0.971, 7.364, 15.906], [6.298, 6.31, 15.367], [1.23, 5.742, 14.09], [7.662, 5.994, 13.269], [2.667, 2.272, 15.009], [1.893, 9.964, 15.21], [5.294, 7.098, 12.689], [4.252, 0.478, 15.535], [2.524, 8.305, 15.517], [10.442, 9.781, 16.485], [0.665, 1.606, 16.853], [4.872, 7.201, 14.475], [5.809, 4.046, 16.8], [5.209, 3.651, 14.456]]}, "structure_after_r2SCAN": {"cell_angstrom": [10.5, 10.5, 29.0], "elements": "Si Si O O Si O Si O Si Si O O O O O O Si O O Si O O Si O O O O O Si O O O O Si O O Si Si O O Si O Si Si O O Si Si O O O O O O Si O O O O O O O Si O O Si O Si Si O O Si O O O O O O Hf O Hf O O O Hf O O O O O O O Hf O O Hf O O O Hf O Hf Hf Hf Hf O Hf O Hf Hf O Hf O O O O O Hf O O Hf Hf O O Hf Hf O O O O O O O O O Hf Hf O O O Hf O Hf Hf Na O O Na Na O O O Na Ti Na O Ti O Na", "tags": "010100001110000111011110010011111110011000011100010101100011100111101110222111122111211111221222111121221221211221212112212121111211122211211112111111111111111", "positions_angstrom": [[4.026, 0.804, 6.306], [8.008, 2.781, 12.436], [7.85, 9.579, 5.46], [8.112, 6.677, 9.819], [6.425, 9.243, 6.218], [7.815, 1.216, 8.674], [9.622, 6.257, 6.135], [5.628, 2.714, 8.953], [6.051, 8.116, 11.741], [2.935, 2.564, 10.881], [2.036, 7.977, 11.482], [0.784, 2.546, 5.615], [5.471, 4.987, 5.666], [0.204, 5.222, 5.435], [9.85, 6.064, 7.754], [5.854, 7.741, 10.132], [6.73, 1.815, 9.712], [1.484, 9.998, 9.669], [6.724, 6.075, 7.727], [6.58, 6.471, 9.313], [10.414, 4.284, 9.817], [3.727, 3.895, 10.423], [0.299, 4.031, 11.38], [9.876, 7.841, 5.788], [8.093, 5.905, 5.626], [5.541, 9.599, 12.258], [2.8, 4.302, 5.554], [1.184, 4.244, 7.628], [8.587, 7.975, 10.686], [5.919, 0.512, 10.198], [1.335, 6.41, 9.426], [2.424, 1.907, 9.509], [8.226, 1.321, 13.165], [4.81, 4.078, 9.234], [5.798, 5.183, 9.862], [3.598, 0.368, 7.84], [8.024, 10.09, 8.584], [0.987, 6.89, 10.944], [7.678, 8.009, 12.033], [4.524, 2.376, 6.15], [1.084, 0.961, 5.918], [5.212, 10.276, 5.834], [9.383, 9.387, 6.03], [6.984, 5.148, 16.758], [0.586, 2.573, 14.182], [7.468, -0.102, 15.436], [1.238, 4.073, 6.016], [2.177, 0.593, 8.628], [4.113, 4.438, 7.807], [8.615, 2.234, 15.584], [6.049, 7.687, 5.819], [3.666, 9.736, 10.645], [2.629, 0.649, 5.438], [8.347, 9.407, 9.996], [8.607, 0.807, 14.679], [6.734, 9.429, 7.82], [9.28, 9.691, 7.635], [1.032, 0.646, 7.506], [7.431, 2.539, 10.927], [1.598, 3.065, 11.652], [0.856, 5.536, 11.857], [10.432, 10.447, 5.337], [4.257, 4.004, 6.25], [10.047, 0.07, 14.638], [7.061, 3.712, 13.275], [2.121, 9.587, 11.127], [9.762, 2.687, 18.555], [0.467, 5.274, 8.648], [4.786, 0.172, 11.261], [10.102, 7.706, 11.063], [1.739, 0.003, 12.392], [6.55, 6.152, 6.133], [6.116, 9.277, 22.78], [8.582, 7.858, 21.437], [3.567, 9.401, 22.893], [4.879, 8.351, 15.054], [6.603, 0.961, 18.121], [0.805, 0.644, 20.864], [1.479, 0.809, 14.303], [0.59, 9.428, 22.936], [10.418, 0.854, 22.583], [3.672, 6.123, 14.673], [0.777, 7.672, 20.838], [9.051, 0.514, 17.642], [10.185, 4.192, 22.45], [3.459, 7.453, 17.192], [7.389, 3.577, 19.051], [0.631, 4.435, 20.679], [5.872, 4.803, 20.725], [1.23, 4.084, 16.592], [3.678, 6.058, 22.821], [8.606, 4.006, 21.266], [4.764, 0.578, 18.994], [1.182, 2.517, 22.73], [9.051, 5.884, 22.911], [7.338, 9.462, 21.21], [3.377, 9.508, 19.326], [4.014, 1.585, 11.699], [6.124, 5.912, 17.924], [10.121, 3.681, 15.424], [6.146, 0.802, 20.974], [4.39, 7.833, 18.96], [4.821, 7.74, 22.331], [2.511, 2.513, 21.204], [7.53, 9.664, 17.4], [3.334, 7.767, 20.917], [2.223, 9.464, 21.287], [8.481, 6.208, 19.631], [4.873, 0.554, 22.584], [10.901, 0.924, 18.558], [1.976, 2.184, 19.082], [10.243, 7.533, 22.488], [0.991, 5.944, 22.792], [5.87, 7.879, 20.583], [3.412, 4.306, 20.976], [8.122, 9.251, 19.377], [6.399, 1.244, 23.592], [2.7, 2.445, 16.941], [5.656, 9.131, 18.079], [9.269, 2.464, 23.292], [7.547, 5.832, 21.393], [9.526, 4.585, 19.12], [8.657, 0.374, 21.862], [4.046, 1.048, 17.29], [4.941, 4.441, 22.485], [5.362, 4.107, 18.811], [10.794, 6.081, 18.401], [0.494, 9.397, 18.765], [3.04, 6.125, 19.238], [4.097, 2.518, 22.654], [9.912, 5.191, 14.367], [3.652, 4.231, 17.48], [9.47, 3.517, 12.1], [6.17, 6.27, 22.767], [3.351, 0.649, 21.062], [2.304, 5.968, 21.222], [7.921, 2.308, 17.584], [8.922, 8.162, 17.217], [6.629, 3.797, 23.272], [4.621, 2.478, 19.584], [2.144, 5.744, 17.449], [8.608, 4.756, 17.019], [9.681, 7.927, 19.033], [7.458, 2.311, 22.352], [9.607, 6.716, 15.809], [1.424, 6.912, 15.845], [6.806, 5.949, 15.345], [1.686, 5.33, 13.97], [8.074, 5.671, 13.168], [3.087, 1.932, 14.987], [2.325, 9.52, 15.116], [5.484, 6.928, 12.654], [4.697, 0.074, 15.363], [2.96, 7.884, 15.479], [10.825, 9.311, 16.363], [1.13, 1.121, 16.725], [5.31, 6.769, 14.472], [6.296, 3.628, 16.753], [5.292, 3.264, 14.574]]}, "run_times": ["melt and quench of 2 cells with the learned potential PET-MAD, 64 runs (159 atoms): 2,550 to 6,234 s each on 4 vCPUs (AMD EPYC, Intel Xeon).", "r²SCAN relaxation, 128 runs (159 atoms): 99 to 938 s each on 16 vCPUs (AMD EPYC, Intel Xeon).", "HSE06 single point, 4 runs (159 atoms): 542 to 815 s each on 16 vCPUs (AMD EPYC, Intel Xeon)."]}